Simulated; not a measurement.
{"material": "Pd₂Si on CdS(0001)", "family": "semiconductors under one contact", "design": {"semiconductor": "CdS", "face": "(0001)", "contact": "Pd2Si"}, "name": "Pd₂Si on CdS(0001)", "semiconductor": "CdS", "semiconductor_face": "(0001)", "contact": "Pd2Si", "contact_structure": "Fe₂P type", "contact_space_group": "P-62m", "spin": "none, so any magnetic order is left out", "terminating_element": null, "segregated_element": null, "method": "Periodic cells of alternating semiconductor and contact, each with two interfaces and its own orientation of the contact, which takes the strain. The learned potential PET-MAD chose each cell's endings and arrangement. Our DFT code then relaxed all but the semiconductor's middle in r²SCAN (PAW, 480 eV). A barrier joins r²SCAN's Fermi level to the bulk's HSE06 band edges through the electrostatic potential in that middle, with spin–orbit coupling in the valence edge. It is the named face's, and the interface energy is the mean of that face's and the opposite one's. The interface energy is against the bulk semiconductor and the strained contact, whose strain energy is the learned potential's, at the chemical potentials given, which are in the middle of any range that is left free, and against the pure element for any added atoms. That with no reservoir has each cell at the potentials that favour it least, of those that the two crystals allow. A relaxation has settled once its forces are under 0.12 eV/Å and the next step promises under 0.03 eV, or once they are under 0.35 eV/Å and two steps have gained under 0.03 eV.", "check_against_measurements": {"summary": "The calculated electron barriers were compared with 84 published values, for cleanly laid metals and a few silicides on 16 semiconductors, and their difference between two semiconductors under one contact was 0.42 eV off (root mean square), or 0.38 eV without two partly finished cases. Diamond, SiC, GaN and ZnO were then set aside, as their barriers had been 0.6 to 1.2 eV off in separate checks of changing the contact, and on the other eleven it was 0.30 eV off, against 0.58 eV for predicting none, with barriers that were 0.16 eV too low on average, and nearly 0.4 eV on ZnS, ZnTe and CdTe. The difference between two contacts on one III–V crystal was worse than predicting none, and so was that between two nitrides or other such compounds on Si or Ge. On Ge, counting a later comparison, six of the seven contacts that were calculated under 0.35 eV measure 0.49 to 0.60. The ordered alloys, InAs, GaSb, AlSb, AlP, BP, BAs, BeTe, CdSe, the polar faces of CdS, compound contacts on any of these but Si and Ge, hole barriers, interface energies and the effect of changing the face are unchecked.", "properties": {"electron barrier": {"bar": "missed, with an error in a change of 0.42 eV, against a bar of 0.40 and 1.50 for predicting no change, once two partly finished cases are counted", "least_change_taken_as_resolved": "0.45 eV"}}, "failed": {"a barrier's change between two contacts on one III–V crystal": "an error in a change of 0.22 eV, against a bar of 0.40 and 0.17 for predicting no change", "a barrier's change between two nitrides or other such compounds on Si or Ge": "an error in a change of 0.36 eV, against a bar of 0.40 and 0.26 for predicting no change"}}, "notes": ["with one cell, the barrier is that of the arrangement found, and another search could give a different one", "on this polar face the barrier is rough, as the potential's slope in the semiconductor's middle is followed in a straight line to the face", "every interface is clean and at 0 K; the search lets the outer 3 to 4 Å of each crystal mix, which for a reactive metal can take up most or all of the contact, as that may be only 11 Å thick", "the search is short and can miss the lowest arrangement, and the barriers have no image lowering or band bending", "the k-mesh is shifted to leave out the zone's centre, so states at a band's very edge aren't sampled; a negative barrier means that the Fermi level lies in the band, and its size is rough", "VASP supplied the band edges' small steps from the k-mesh to the true extrema, and the spin–orbit shift", "the search could add or remove outer atoms, so the element that meets the contact needn't be the one that usually ends this face"], "electron_barrier_eV": 0.35, "hole_barrier_eV": 1.81, "hse06_band_gap_eV": 2.16, "interface_energy_J_per_m2": 1.02, "interface_energy_with_no_reservoir_J_per_m2": 1.39, "values_are": "means over the cells", "cells_without_a_result": 0, "barrier_standard_error_eV": 0.14, "barrier_standard_error_is": "from the 0.14 eV by which such a contact's cells usually scatter", "chemical_potentials_against_the_elements_eV": {"Cd": -0.81, "S": -0.81, "Pd": -0.52, "Si": -1.04}, "cells": [{"contact_face": "(10-10)", "contact_strains_percent": [3.2, -3.3], "area_angstrom2": 45.2, "formula": "Cd24Pd32S24Si14", "electron_barrier_eV": 0.35, "hole_barrier_eV": 1.81, "interface_energy_J_per_m2": 1.02, "rough_electron_barrier_at_the_opposite_face_eV": 0.9, "k_mesh": [4, 4, 1], "largest_force_eV_per_angstrom": 0.065, "relaxation_settled": true, "thickest_mixed_layer_angstrom": 0.0, "contact_atoms": 46, "contact_atoms_over_3.6_angstrom_from_the_semiconductors": 35, "structure_from_the_learned_potential": {"lattice_angstrom": [[0.0, 7.223, 0.0], [-6.256, -3.612, 0.0], [0.412, -2.125, 41.678]], "species": ["Pd", "Pd", "Pd", "Pd", "Si", "Si", "Pd", "Pd", "Pd", "Pd", "S", "S", "S", "Cd", "Cd", "Cd", "S", "S", "S", "Cd", "Cd", "Cd", "S", "S", "S", "Cd", "Cd", "Cd", "S", "S", "S", "Cd", "Cd", "Cd", "S", "S", "S", "Cd", "Cd", "Cd", "S", "S", "S", "Cd", "Cd", "Cd", "S", "S", "S", "Cd", "Cd", "Cd", "S", "S", "S", "Cd", "Cd", "Cd", "Pd", "Pd", "Pd", "Si", "Pd", "Si", "Pd", "Pd", "Pd", "Pd", "Si", "Si", "Pd", "Pd", "Pd", "Pd", "Si", "Si", "Pd", "Pd", "Pd", "Pd", "Si", "Si", "Pd", "Pd", "Pd", "Pd", "Si", "Si", "Pd", "Pd", "Pd", "Pd", "Si", "Si"], "cartesian_positions_angstrom": [[-2.609, -1.143, -16.901], [-2.62, 2.466, -16.884], [-4.415, 4.308, -15.768], [-4.413, 0.628, -15.764], [-1.893, 4.264, -15.357], [-1.892, 0.672, -15.35], [-0.232, 6.077, -15.261], [-0.278, 2.469, -15.062], [-2.97, 2.469, -14.135], [-2.796, -1.143, -14.115], [-6.256, -1.16, -12.567], [-4.223, 2.415, -12.147], [-2.077, 6.02, -11.899], [-6.247, -3.438, -11.479], [-4.283, -0.013, -11.414], [-2.02, 3.517, -11.376], [-6.256, -3.584, -8.911], [-4.206, 0.004, -8.865], [-2.08, 3.599, -8.84], [-2.09, 6.038, -8.084], [-4.194, 2.417, -8.062], [-6.26, -1.213, -8.023], [-6.256, -1.204, -5.5], [-2.085, 6.019, -5.5], [-4.17, 2.408, -5.5], [-4.17, 0.0, -4.666], [0.0, 0.0, -4.666], [-2.085, 3.612, -4.666], [-4.17, 0.0, -2.112], [0.0, 0.0, -2.112], [-2.085, 3.612, -2.112], [-6.256, -1.204, -1.277], [-2.085, 6.019, -1.277], [-4.17, 2.408, -1.277], [-6.256, -1.204, 1.277], [-2.085, 6.019, 1.277], [-4.17, 2.408, 1.277], [-4.17, 0.0, 2.112], [0.0, 0.0, 2.112], [-2.085, 3.612, 2.112], [-4.17, 0.0, 4.666], [0.0, 0.0, 4.666], [-2.085, 3.612, 4.666], [-6.256, -1.204, 5.5], [-2.085, 6.019, 5.5], [-4.17, 2.408, 5.5], [-4.172, 2.372, 8.036], [-6.226, -1.192, 8.053], [-2.102, -1.198, 8.088], [-2.091, 3.584, 8.794], [-6.225, 3.619, 8.821], [-4.184, 0.017, 8.967], [-2.128, 3.306, 11.368], [-6.241, 3.578, 11.374], [-4.22, -0.052, 11.556], [-2.048, 5.798, 11.697], [-6.195, -1.355, 12.609], [-4.579, 2.29, 12.79], [-2.541, 0.473, 13.729], [-2.409, 3.827, 13.743], [-6.103, -3.305, 14.877], [-1.53, 5.768, 14.9], [-6.072, 0.402, 14.921], [-1.436, 2.138, 15.114], [-4.028, -1.471, 15.336], [-3.965, 2.17, 15.524], [-2.198, 4.03, 16.54], [-2.197, 0.274, 16.542], [-4.624, 4.014, 16.896], [-4.611, 0.304, 16.9], [-0.109, 5.772, 17.238], [-0.18, 2.15, 17.253], [-3.285, -1.457, 18.491], [-3.222, 2.148, 18.466], [-1.429, 4.002, 18.781], [-1.427, 0.316, 18.787], [-5.36, 0.349, 19.19], [-5.358, 3.954, 19.192], [-2.892, 3.956, 20.656], [-2.892, 0.344, 20.66], [-4.526, 2.15, 20.671], [-4.543, -1.457, 20.688], [-0.736, 5.758, 20.693], [-0.744, 2.153, 20.696], [-5.346, 0.348, 22.197], [-5.335, 3.953, 22.174], [-1.423, 3.959, 22.54], [-1.417, 0.351, 22.544], [-3.216, 2.144, 22.841], [-3.217, -1.457, 22.842], [-0.139, 5.801, 24.148], [-0.139, 2.11, 24.145], [-4.624, 0.344, 24.483], [-4.635, 3.958, 24.486]]}, "structure_relaxed_in_r2scan": {"lattice_angstrom": [[0.0, 7.223, 0.0], [-6.256, -3.612, 0.0], [0.382, -2.141, 41.735]], "species": ["Pd", "Pd", "Pd", "Pd", "Si", "Si", "Pd", "Pd", "Pd", "Pd", "S", "S", "S", "Cd", "Cd", "Cd", "S", "S", "S", "Cd", "Cd", "Cd", "S", "S", "S", "Cd", "Cd", "Cd", "S", "S", "S", "Cd", "Cd", "Cd", "S", "S", "S", "Cd", "Cd", "Cd", "S", "S", "S", "Cd", "Cd", "Cd", "S", "S", "S", "Cd", "Cd", "Cd", "S", "S", "S", "Cd", "Cd", "Cd", "Pd", "Pd", "Pd", "Si", "Pd", "Si", "Pd", "Pd", "Pd", "Pd", "Si", "Si", "Pd", "Pd", "Pd", "Pd", "Si", "Si", "Pd", "Pd", "Pd", "Pd", "Si", "Si", "Pd", "Pd", "Pd", "Pd", "Si", "Si", "Pd", "Pd", "Pd", "Pd", "Si", "Si"], "cartesian_positions_angstrom": [[-2.611, -1.129, -16.927], [-2.594, 2.468, -16.916], [-4.406, 4.291, -15.814], [-4.408, 0.634, -15.786], [-1.881, 4.261, -15.431], [-1.882, 0.672, -15.416], [-0.243, 6.061, -15.316], [-0.267, 2.444, -15.081], [-2.983, 2.484, -14.15], [-2.804, -1.141, -14.133], [-6.254, -1.163, -12.534], [-4.201, 2.409, -12.122], [-2.088, 6.017, -11.909], [-6.245, -3.454, -11.487], [-4.286, -0.013, -11.394], [-2.012, 3.519, -11.38], [-6.254, -3.587, -8.906], [-4.202, 0.002, -8.841], [-2.074, 3.6, -8.833], [-2.082, 6.036, -8.083], [-4.191, 2.42, -8.064], [-6.261, -1.219, -8.025], [-6.256, -1.204, -5.5], [-2.085, 6.019, -5.5], [-4.17, 2.408, -5.5], [-4.17, 0.0, -4.666], [0.0, 0.0, -4.666], [-2.085, 3.612, -4.666], [-4.17, 0.0, -2.112], [0.0, 0.0, -2.112], [-2.085, 3.612, -2.112], [-6.256, -1.204, -1.277], [-2.085, 6.019, -1.277], [-4.17, 2.408, -1.277], [-6.256, -1.204, 1.277], [-2.085, 6.019, 1.277], [-4.17, 2.408, 1.277], [-4.17, 0.0, 2.112], [0.0, 0.0, 2.112], [-2.085, 3.612, 2.112], [-4.17, 0.0, 4.666], [0.0, 0.0, 4.666], [-2.085, 3.612, 4.666], [-6.256, -1.204, 5.5], [-2.085, 6.019, 5.5], [-4.17, 2.408, 5.5], [-4.151, 2.366, 8.027], [-6.208, -1.178, 8.04], [-2.093, -1.186, 8.073], [-2.077, 3.597, 8.79], [-6.206, 3.628, 8.786], [-4.168, 0.017, 8.999], [-2.075, 3.342, 11.325], [-6.177, 3.58, 11.319], [-4.18, -0.08, 11.569], [-1.966, 5.811, 11.786], [-6.209, -1.378, 12.594], [-4.602, 2.26, 12.813], [-2.594, 0.452, 13.756], [-2.423, 3.807, 13.719], [-6.125, -3.298, 14.87], [-1.53, 5.75, 14.906], [-6.088, 0.337, 14.92], [-1.477, 2.118, 15.136], [-4.034, -1.494, 15.386], [-3.993, 2.156, 15.531], [-2.196, 4.027, 16.541], [-2.203, 0.266, 16.55], [-4.649, 3.998, 16.918], [-4.629, 0.295, 16.923], [-0.105, 5.778, 17.208], [-0.208, 2.153, 17.268], [-3.292, -1.462, 18.483], [-3.188, 2.151, 18.468], [-1.431, 4.031, 18.801], [-1.423, 0.304, 18.804], [-5.359, 0.368, 19.203], [-5.354, 3.944, 19.205], [-2.907, 3.956, 20.662], [-2.909, 0.338, 20.654], [-4.528, 2.148, 20.708], [-4.552, -1.462, 20.707], [-0.737, 5.758, 20.71], [-0.744, 2.148, 20.698], [-5.352, 0.349, 22.207], [-5.342, 3.961, 22.205], [-1.433, 3.974, 22.563], [-1.428, 0.373, 22.556], [-3.186, 2.151, 22.843], [-3.193, -1.446, 22.839], [-0.144, 5.794, 24.176], [-0.153, 2.12, 24.17], [-4.642, 0.316, 24.493], [-4.677, 3.948, 24.524]]}}], "notes_on_the_results": {"notes": ["the search could add or remove atoms at the chemical potentials given, as if from a reservoir, and the interface energy includes what that gained; had the two crystals been their only source, with pure elements left over, the same cells would give 1.39 J/m², or less if those elements reacted in turn", "the calculated gap is 0.2 to 0.4 eV narrower than the measured one"]}, "run_times": ["structure search with the learned potential PET-MAD (94 atoms): 640 s on 16 vCPUs (AMD EPYC).", "r²SCAN relaxation in our DFT code (94 atoms): 61 s on 16 vCPUs (AMD EPYC).", "r²SCAN single point in our DFT code (94 atoms): 277 s on 16 vCPUs (AMD EPYC)."]}